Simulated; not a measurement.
{"formula": "La3YSb2", "space_group": "Immm", "property": "magnetic moments under pressure", "method": {"name": "r²SCAN+rVV10, from cells of slightly less and more volume with the shape and atoms relaxed, at 0 K", "program": "dft", "known_error": "In our tests of r²SCAN on three strongly magnetic metals, the net moment's fall with pressure was within 12% of the measured one in two of them, but three times too small in YFe₂, and in 29 crystals whose d ln m/d ln V was 1 or more, another meta-GGA found no magnetic order in half, and typically differed by a factor of two in the rest."}, "notes": ["The values leave out spin–orbit coupling."], "caution": "The crystal's structure or ground state is in some doubt; see the notes after the results.", "structure": {"cell": {"a": 4.528, "b": 4.723, "c": 17.898}, "sites": [["La", "2a", 0, 0, 0], ["La", "4j", 0.5, 0, 0.1797], ["Y", "2c", 0.5, 0.5, 0], ["Sb", "4j", 0.5, 0, 0.367]], "relaxed_in": "r²SCAN+rVV10", "starting_structure": "a calculated one from the Alexandria database"}, "values": {"log_moment_slope_with_log_volume": 2.55, "hydrostatic_bulk_modulus_GPa": 55.1}, "ground_state": {"method": "r²SCAN+rVV10", "program": "dft", "energy_above_hull_meV_per_atom": 29, "magnetic_order": "ferromagnetic"}, "notes_on_the_results": {"notes": ["With 2% less and more volume (steps of 0.02 in ln V), and the shape and atoms relaxed, in the same magnetic order, the pressure changes by +1.14 and −1.06 GPa, which is a bulk modulus of 55.1 GPa. Each 1% of volume changes a by 0.45%, b by 0.28% and c by 0.27%.", "The integral of the spin density's size, which is 0.42 μB per atom, changes by −5.39% when squeezed and by +4.82% when stretched, so d ln m/d ln V is 2.55. The net moment changes by −0.130 and +0.116 μB per formula unit.", "The remaining notes are on the crystal's structure and ground state.", "DFT often gives a metal weak moments that the real one lacks, so this one's may not be real."]}, "run_times": {"this_property": ["r²SCAN+rVV10 relaxation in a fixed cell, 6 runs (6 atoms, 512 k-points, spin-polarised): from 25 s (3 steps) to 44 s (4 steps) on 16 vCPUs (AMD EPYC), summing to 3.2 min."]}}